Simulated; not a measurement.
{"formula": "Ti4GeSi7", "space_group": "P-1", "property": "surface energy and work function", "of": {"face": "(1 1 0)", "termination": "Ge (out of TiGe), with Ti (out of TiGe) at 0.56 Å and Si at 0.65 Å beneath it as cut"}, "method": {"name": "r²SCAN on a slab", "program": "dft", "known_error": "In our r²SCAN tests, work functions were 0.2 eV too low on average and up to 0.7 (37 faces of 16 crystals), and five elements' mean surface energies within 21% of measurement; compounds' are untested."}, "notes": ["The surface stress is rough: in our test on one face of a metal, it went from 0.8 to 1.9 N/m with the mesh and the thickness.", "The cut isn't flat, but goes round some atoms.", "The slab is bare and stoichiometric. A learned potential (PET-OMat) chose its cut and starting positions, from which r²SCAN relaxed it. A reconstruction may have been missed, and no other thickness was tried."], "values": {"surface_energy_J_per_m2": 1.7, "work_function_eV": 4.53, "tensile_surface_stress_averaged_over_directions_N_per_m": 2.4, "outer_atoms_move_out_from_slab_middle_A": {"Ge": 0.07}}, "structure": {"cell": {"a": 7.152, "b": 7.91, "c": 7.931, "alpha": 89.77, "beta": 63.2, "gamma": 63.12}, "sites": [["Ti", "2i", 0.0044, 0.2903, 0.4467], ["Ti", "2i", 0.2472, 0.7085, 0.0511], ["Ti", "2i", 0.2579, 0.29, 0.9482], ["Ti", "2i", 0.4922, 0.7085, 0.553], ["Ge", "2i", 0.0746, 0.3806, 0.7202], ["Si", "2i", 0.062, 0.9993, 0.6249], ["Si", "2i", 0.175, 0.6223, 0.7817], ["Si", "2i", 0.1875, -0.0003, 0.8752], ["Si", "2i", 0.3129, 0.9994, 0.1247], ["Si", "2i", 0.3279, 0.3776, 0.2205], ["Si", "2i", 0.4295, 0.6127, 0.2782], ["Si", "2i", 0.4366, 0.0002, 0.3748]], "relaxed_in": "r²SCAN", "starting_structure": "an ordered model of a disordered alloy, made by putting other elements into a structure from the Materials Project or the Crystallography Open Database and relaxing it with the learned potential PET-OMat", "slab": {"atoms": 48, "thickness_A": 12.0, "surface_cell": {"a": 7.91, "b": 7.93, "gamma": 113.8}}}, "ground_state": {"method": "r²SCAN", "program": "dft", "energy_above_hull_meV_per_atom": 21, "magnetic_order": "none"}, "notes_on_the_results": {"notes": ["The cut breaks 17.4 Ti–Si (2.60 to 2.69 Å), 10.5 Ti–Ge (2.60 to 2.86 Å), 7.0 Si–Si (2.51 to 2.53 Å), 3.5 Ge–Si (2.44 Å) and 3.5 Ti–Ti (3.39 to 3.40 Å) bonds per nm², besides 10.5 Ge–Si (3.14 to 3.16 Å) contacts, for the two new faces together.", "Another cut of this face gives 1.61 J/m²."]}, "run_times": {"this_property": ["The learned potential PET-OMat, first guess at the structure, which DFT may not use (24 atoms): 11 s on 4 vCPUs (AMD EPYC).", "The learned potential PET-OMat, screening and relaxations of candidate slabs, 4 runs: from 84 s (at most 200 atoms, 5 faces) to 4.2 min (at most 112 atoms, 13 faces) on 16 vCPUs (AMD EPYC), summing to 9.3 min.", "r²SCAN relaxation in a fixed cell, 4 runs (48 atoms, cell with vacuum): from 35 s (30 k-points, 4 steps) to 49 s (30 k-points, 6 steps) on 16 vCPUs (AMD EPYC), summing to 2.7 min.", "r²SCAN single point, 7 runs: from 36 s (48 atoms, 49 k-points, cell with vacuum) to 72 s (48 atoms, 56 k-points, cell with vacuum) on 16 vCPUs (AMD EPYC), summing to 5.9 min.", "Together these used 4.8 vCPU-hours.", "These runs were for 4 cuts of its faces together."]}}